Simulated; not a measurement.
{"formula": "Mg2Zn", "space_group": "I4/mcm", "property": "electric field gradients and quadrupole couplings", "method": {"name": "r²SCAN", "program": "dft", "known_error": "In our tests on 74 crystals, 83 quadrupole couplings of various elements lay typically 10% from the measured ones, and within 25% four times in five, though small ones can be far off."}, "notes": ["The gradients are for atoms at rest. Vzz is the tensor's principal value of largest size. A coupling is the size of eQVzz/h, for the isotope's tabulated quadrupole moment Q (Stone, IAEA, INDC(NDS)-0833, 2021)."], "caution": "Some of these results are doubtful; see the notes after them.", "structure": {"cell": {"a": 6.689, "c": 5.201}, "sites": [["Mg", "8h", 0.1609, 0.6609, 0], ["Zn", "4a", 0, 0, 0.25]], "relaxed_in": "r²SCAN", "starting_structure": "a calculated one from the Alexandria database"}, "values": {"sites": {"Mg": {"Vzz_1e21_V_per_m2": 0.84, "asymmetry": 0.43, "isotope": "25Mg", "quadrupole_coupling_size_MHz": 4.04, "highest_NQR_line_MHz": 1.17}, "Zn": {"Vzz_1e21_V_per_m2": -1.68, "asymmetry": 0.05, "Vzz_axis": "along c (towards a neighbouring Zn)", "isotope": "67Zn", "quadrupole_coupling_size_MHz": 4.95, "highest_NQR_line_MHz": 1.48}}}, "ground_state": {"method": "r²SCAN", "program": "dft", "energy_above_hull_meV_per_atom": 5, "magnetic_order": "none"}, "notes_on_the_results": {"notes": ["At Zn, a coarser mesh of k-points changes the gradient by 7%.", "At Mg, a coarser mesh of k-points may change the gradient by up to a quarter, or by 0.04 × 10²¹ V/m² where it is small.", "The remaining notes are on the crystal's structure and ground state.", "The crystal's relaxation began in space group Ibam with 6 atoms in the primitive cell, and ended within 0.03 Å of the higher symmetry of space group I4/mcm."]}, "run_times": {"this_property": ["r²SCAN single point with electric field gradients, 2 runs (6 atoms): 7 s (12×12×12 k-mesh) and 15 s (3,456 k-points) on 16 vCPUs (AMD EPYC)."]}}